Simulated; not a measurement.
{"formula": "Sr2PuRuO6", "space_group": "P2_1/c", "property": "electric field gradients and quadrupole couplings", "method": {"name": "r²SCAN+U (U = 1 eV on Pu)", "program": "dft", "known_error": "In our tests on 74 crystals, none a known magnet or with a U, 83 quadrupole couplings lay typically 10% from the measured ones, but small ones can be far off, and in four salts with nearly degenerate d orbitals Fe's Mössbauer splittings were mostly 1.6 to 3 times too large."}, "notes": ["The gradients are for atoms at rest. Vzz is the tensor's principal value of largest size. A coupling is the size of eQVzz/h, for the isotope's tabulated quadrupole moment Q (Stone, IAEA, INDC(NDS)-0833, 2021). A site's number counts its element's sites in the structure's order.", "Spin–orbit coupling is left out, which can move the gradients at and beside Pu. In our tests it moved some heavy elements' by next to nothing, and Bi's in Bi₂Se₃ by over half.", "The gradients are those of the magnetic state, whose order, uneven filling of the orbitals or slight distortion can give a site a gradient or an asymmetry that the structure's symmetry forbids. Where it makes a site's atoms differ, the largest is given. An NQR line leaves out the hyperfine field of that order, which would split it.", "The remaining notes are on the crystal's structure and ground state.", "The magnetic orders were compared without spin–orbit coupling, which is strong on Ru, and can change which is lowest.", "r²SCAN+U can choose the wrong magnetic order, or give one to a crystal that really has none."], "caution": "Some of these results are doubtful; see the notes after them.", "structure": {"cell": {"a": 5.785, "b": 5.826, "c": 10.056, "beta": 124.82}, "sites": [["Sr", "4e", 0.2584, 0.0366, 0.75], ["Pu", "2a", 0, 0, 0], ["Ru", "2d", 0.5, 0, 0.5], ["O", "4e", 0.1859, 0.0184, 0.2608], ["O", "4e", 0.2626, 0.7037, 0.0398], ["O", "4e", 0.3466, 0.2293, 0.0414]], "relaxed_in": "r²SCAN+U (U = 1 eV on Pu)", "starting_structure": "a calculated one from the Alexandria database"}, "values": {"sites": {"Sr": {"Vzz_1e21_V_per_m2": -4.63, "asymmetry": 0.25, "isotope": "87Sr", "quadrupole_coupling_size_MHz": 34.1, "highest_NQR_line_MHz": 5.66}, "Pu": {"Vzz_1e21_V_per_m2": null}, "Ru": {"Vzz_1e21_V_per_m2": 13.5, "asymmetry": 0.2, "isotope": "101Ru", "quadrupole_coupling_size_MHz": 150, "highest_NQR_line_MHz": 44.7}, "O1": {"Vzz_1e21_V_per_m2": 5.49, "asymmetry": 0.14, "Vzz_axis": "towards a neighbouring Ru", "isotope": "17O", "quadrupole_coupling_size_MHz": 3.4, "highest_NQR_line_MHz": 1.02}, "O2": {"Vzz_1e21_V_per_m2": 5.13, "asymmetry": 0.33, "Vzz_axis": "towards a neighbouring Ru", "isotope": "17O", "quadrupole_coupling_size_MHz": 3.17, "highest_NQR_line_MHz": 0.933}, "O3": {"Vzz_1e21_V_per_m2": 5.03, "asymmetry": 0.32, "Vzz_axis": "towards a neighbouring Ru", "isotope": "17O", "quadrupole_coupling_size_MHz": 3.11, "highest_NQR_line_MHz": 0.915}}}, "ground_state": {"method": "r²SCAN+U", "program": "dft", "energy_above_hull_meV_per_atom": 38, "magnetic_order": "ferrimagnetic"}, "notes_on_the_results": {"notes": ["In 10²¹ V/m², Vzz comes out as −14.9 (asymmetry 0.96) at Pu. That isn't given as a value, since the f shell may be partly filled, and this calculation can't be relied on for which of its orbitals are filled.", "By Löwdin's projections, O1's p orbital along the axis of Vzz holds 1.54 electrons, and the two across it 1.68 each on average; O2's p orbital along the axis of Vzz holds 1.54 electrons, and the two across it 1.67 each on average; O3's p orbital along the axis of Vzz holds 1.54 electrons, and the two across it 1.68 each on average. These counts move charge from anions to cations, so they compare only between sites with like neighbours, and to about 0.03 electron. In our tests an imbalance of under 0.2 electron followed the gradient poorly.", "Where the asymmetry is near 1, Vzz's sign and axis say little.", "The remaining notes are on the crystal's structure and ground state.", "The ground state's moments on plutonium are the spins alone, without the orbital moments that spin–orbit coupling brings. The real moments on plutonium, and their order, may be quite different, or they may vanish.", "The electrons with a U may settle in several states, and this is the lowest that a search found in this cell.", "The crystal has moments on Ru, which has no U, and in our tests on such compounds so narrow a gap in r²SCAN+U was typically a seventh of HSE06's."]}, "run_times": {"this_property": ["r²SCAN+U single point with electric field gradients (20 atoms, 150 k-points, spin-polarised): 37 s on 16 vCPUs (AMD EPYC).", "r²SCAN+U single point (20 atoms, 150 k-points, spin-polarised): 57 s on 16 vCPUs (Intel Xeon).", "Together these used 25 vCPU-minutes."]}}